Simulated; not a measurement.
{"formula": "CaSc2O4", "space_group": "Cmcm", "property": "point defect", "of": {"defect": "Sc on Ca's site"}, "method": {"name": "HSE06 supercell at one k-point, with the atoms held where r²SCAN left them after a search in PBEsol, and corrected for its size", "program": "VASP 6.6.1, with our DFT code for the band gap and the permittivities, and pydefect 0.10.1 for the correction"}, "notes": ["Charges from +1 to −1 were calculated, in a supercell of 98 atoms whose images lie 10.3 Å apart. There, at one mean-value k-point, away from Γ, VASP relaxed ten defect structures with PBEsol, and then, with r²SCAN, the best at each charge that the defect held. A relaxation stops, often at its first step in the second functional, once it is predicted to gain under 4 meV more in the first or 8 meV in the second, and that gain is counted. One that runs out of steps may have up to 50 meV left. The size correction (after Kumagai and Oba) uses a static permittivity of 18 to 23 by axis.", "Only the nearest neighbours are listed, so longer bonds may be left out.", "The remaining notes are on the crystal's structure and ground state.", "The gap in r²SCAN is typically 20 to 30% too narrow, by our tests."], "caution": "Some of these results are doubtful; see the notes after them.", "values": {"host_band_gap_eV": 4.49, "stable_charges": [1, 0], "transition_levels": [{"charges": "+1/0", "above_valence_band_eV": 4.46, "below_conduction_band_eV": 0.03, "kind": "shallow donor"}]}, "structure": {"cell": {"a": 3.111, "b": 10.277, "c": 10.363}, "sites": [["Ca", "4c", 0, 0.1121, 0.25], ["Sc", "8f", 0, 0.3663, 0.0724], ["O", "4a", 0, 0, 0], ["O", "4c", 0, 0.4505, 0.25], ["O", "8f", 0, 0.2657, 0.61]], "relaxed_in": "r²SCAN", "starting_structure": "a calculated one from the Alexandria database"}, "ground_state": {"method": "r²SCAN", "program": "our DFT code", "energy_above_hull_meV_per_atom": 16, "magnetic_order": "none"}, "notes_on_the_results": {"notes": ["VASP then ran HSE06 on two of the defect's structures and on the perfect cell, with the atoms held. Those are the states that were stable in r²SCAN or might become so, with any other spin that lay lowest in PBEsol but that neither of the two could hold, and the hybrid hasn't tested any other charge. The valence-band top is the perfect cell's highest level, moved by r²SCAN's step from its k-point to the true top, and the gap of 4.5 eV is HSE06's by our DFT code.", "As the Fermi level rises through the gap, the defect's charge goes from +1 to 0. (+1/0) is shallow: no deeper state of its electron was found, and a hydrogen-like model with a calculated band mass of 0.88 free-electron masses binds it by roughly 0.029 eV. No negative state was found to be stable in the gap.", "Counting from the valence-band top, the study from r²SCAN's energies, in the same gap, has (+1/0) shallow, about 0.029 eV from the conduction-band bottom by a hydrogen-like model.", "At a charge of +1, it has 6 O at 2.07 to 2.36 Å, where Ca had 6 O at 2.28 to 2.47 Å.", "In HSE06 some of the charge is in a band at a charge of 0, so that state is left out.", "Where Sc has a partly filled d or f shell, its levels are less sure, since its structures and spins come from semilocal functionals, and a hybrid too can misplace such a shell. At a charge of −1 the extra electrons spread widely from each of the search's usual starting structures that settled in PBEsol, whose conduction band lies too low. So four distorted starting structures were relaxed again at a k-point where that band lies 0.37 eV higher. None gave a settled structure with those electrons localised in the gap. A DX centre isn't ruled out.", "These further numbers aren't settled. A state at a charge of 0 isn't counted, since some of the charge is in a band. If it is counted, then by HSE06's own states, at +1 and 0, (+1/0) lies 0.02 eV inside the conduction band. The energy of so spread an electron depends on the cell. At its one k-point, the perfect crystal's lowest empty level lies 0.26 eV above the conduction-band bottom, and the electron gains up to 0.11 eV by exchange with itself.", "A shallow level's depth isn't the hybrid's own, since the model takes its mass and permittivity from the study in r²SCAN. HSE06 often makes so wide a gap too narrow, by a few tenths of an eV or, in the widest, by over 2 eV, so levels may lie further from one edge or both than is given, and one just inside the true gap may be missed.", "The remaining notes are on the crystal's structure and ground state.", "The crystal lies 16 meV per atom above another structure of this formula, a measured one (COD 1528585) in space group Pnma."], "on_the_method": {"known_error": "This sort of defect wasn't checked systematically, but donors' levels deeper than 0.1 eV were 0.3 eV from measured ones on average, and anion vacancies' 0.5 eV."}}, "run_times": {"this_property": ["Our DFT code, r²SCAN single point (14 atoms, 80 k-points): 13 s on 4 vCPUs (AMD EPYC).", "Our DFT code, HSE06 single point (14 atoms, 48 k-points): 42 s on 16 vCPUs (AMD EPYC).", "Our DFT code, r²SCAN single point with band energies (14 atoms, 108 k-points, bands at 4 k-points): 12 s on 4 vCPUs (AMD EPYC).", "Our DFT code, r²SCAN DFPT Γ-point phonons, permittivity and Born charges with their ground state (14 atoms, 80 k-points, further k-points of its own for the field's response): 26 s on 16 vCPUs (AMD EPYC).", "pydefect, finite-size charge corrections, 14 runs: 2 to 3 s each on 4 vCPUs (AMD EPYC), summing to 37 s.", "Its runs, timed or not, include those on the perfect crystal, and the semilocal search for the defect's structures."]}}